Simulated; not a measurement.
{"formula": "Co2MnSb", "space_group": "Fm-3m", "property": "magnetocrystalline anisotropy and orbital moments", "method": {"name": "r²SCAN with spin–orbit coupling, by second variation with a local stand-in for r²SCAN's exchange–correlation kernel in the spins' response", "program": "dft", "known_error": "We haven't tested its orbital moments against measurements."}, "notes": ["Orbital moments are means over a site's atoms, within atomic spheres, in second variation, and positive where parallel to the atom's spin.", "The finest k-mesh has 729 points, with 43 empty bands and a smearing of 0.1 eV.", "The remaining notes are on the crystal's structure and ground state.", "r²SCAN can give a metal moments that are too large, or that the real one lacks, and can choose the wrong order."], "structure": {"cell": {"a": 5.973}, "sites": [["Co", "8c", 0.25, 0.25, 0.25], ["Mn", "4a", 0, 0, 0], ["Sb", "4b", 0.5, 0.5, 0.5]], "relaxed_in": "r²SCAN", "starting_structure": "a calculated one from the Materials Project"}, "values": {"anisotropy_constant_MJ_per_m3": null, "spin_magnetisation_T": 1.31, "orbital_moments_μB": {"spins along a": {"Co": 0.038, "Mn": 0.015}}}, "ground_state": {"method": "r²SCAN", "program": "dft", "energy_above_hull_meV_per_atom": 0, "magnetic_order": "ferromagnetic"}, "notes_on_the_results": {"notes": ["Spin–orbit coupling is added to the collinear state by second variation. In r²SCAN the spin moments within atomic spheres are Co 1.29, Mn 3.60 μB.", "The crystal and its order are cubic, so to second order in the coupling no direction is favoured. The fourth-order constant that is left isn't calculated. In a metal it is usually some hundredths of a MJ/m³, but can be much more where an atom has a large orbital moment."]}, "run_times": {"this_property": ["r²SCAN single point with force-theorem magnetic anisotropy (4 atoms, 9×9×9 k-mesh, spin-polarised): 12 s on 4 vCPUs (AMD EPYC)."]}}